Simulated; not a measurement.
{"formula": "PdAuV2S4", "space_group": "P-3m1", "property": "band gap", "method": {"name": "HSE06, without phonons or spin–orbit coupling", "program": "dft", "known_error": "In our tests HSE06 left no gap in two magnets that are measured to have one of about 1 eV or more."}, "notes": ["The calculation keeps the crystal's symmetry, so it could miss a gap that needs orbitals or charges to order, or atoms to pair.", "The remaining notes are on the crystal's structure and ground state.", "Without a U, r²SCAN can turn an insulating sulfide or selenide with moments into a metal, as r²SCAN did GaV₄S₈ in our tests, though most such metals had no gap in HSE06 either."], "caution": "The crystal's structure or ground state is in some doubt; see the notes after the results.", "structure": {"cell": {"a": 3.188, "c": 15.001}, "sites": [["Pd", "1a", 0, 0, 0], ["Au", "1b", 0, 0, 0.5], ["V", "2d", "1/3", "2/3", 0.2486], ["S", "2c", 0, 0, 0.1523], ["S", "2c", 0, 0, 0.3443]], "relaxed_in": "r²SCAN", "starting_structure": "a calculated one from the Open Quantum Materials Database"}, "values": {"band_gap_eV": 0.0}, "ground_state": {"method": "r²SCAN", "program": "dft", "energy_above_hull_meV_per_atom": 70, "band_gap_eV": 0.0, "band_gap_with_spin_orbit_eV": 0.0, "magnetic_order": "antiferromagnetic", "kind_of_order_is_decided_in_this_method": false}, "notes_on_the_results": {"notes": ["The remaining notes are on the crystal's structure and ground state.", "The magnetic order is undecided, since the lowest states are too close to rank with confidence. DFT often gives a metal weak moments that the real one lacks, so this one's may not be real.", "In its magnetic order, a distortion shifts atoms by up to 0.01 Å, which is averaged out in the structure that is given."]}, "run_times": {"this_property": ["HSE06 single point with band energies (16 atoms, 75 k-points, bands at 9 k-points, spin-polarised): 54 min on 16 vCPUs (AMD EPYC).", "HSE06 single point with band energies (16 atoms, 75 k-points, bands at 9 k-points, spin-polarised): 11 min on 32 vCPUs (AMD EPYC).", "PBEsol+U single point, 4 runs (16 atoms, 15 k-points, spin-polarised): 6 to 15 s each on 4 vCPUs (AMD EPYC), summing to 43 s.", "PBEsol+U search for the lowest filling of the orbitals (16 atoms, 15 k-points, spin-polarised, light settings): 4.3 min on 4 vCPUs (AMD EPYC).", "Together these used 21 vCPU-hours."]}}